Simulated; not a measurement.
{"formula": "HfCoRhSn", "space_group": "F-43m", "property": "Mössbauer parameters", "of": {"nucleus": "119Sn"}, "method": {"name": "r²SCAN", "program": "dft", "known_error": "In our tests its isomer shifts missed 27 measured ones by 0.12 mm/s on average, and its splittings were typically a quarter off, and too large for tin(II)."}, "notes": ["The parameters are for atoms at rest. Velocities are for the γ ray of 23.87 keV.", "The hyperfine field rests on the calculated magnetic order, leaves out its orbital and dipolar parts, and isn't given as a value. At Sb in Pd₂MnSb it was 15% too large (Phys. Rev. C 13, OSTI 7362589).", "The isomer shift is against CaSnO₃ or SnO₂, from the density at the nucleus by a straight line that is fitted to the measured shifts of 27 sites. How well it ranks similar crystals hasn't been tested.", "The values leave out spin–orbit coupling.", "The remaining notes are on the crystal's structure and ground state.", "r²SCAN puts the magnetic metals Cr, Fe and Co too low in energy beside many of their compounds, so one that has been made can seem unstable, most of all where that element is among its competing phases.", "r²SCAN can give a metal moments that are too large, or that the real one lacks, and can choose the wrong order."], "structure": {"cell": {"a": 6.374}, "sites": [["Hf", "4a", 0, 0, 0], ["Co", "4c", 0.25, 0.25, 0.25], ["Rh", "4d", 0.75, 0.75, 0.75], ["Sn", "4b", 0.5, 0.5, 0.5]], "relaxed_in": "r²SCAN", "starting_structure": "a calculated one from the Alexandria database"}, "values": {"sites": {"Sn": {"isomer_shift_mm_per_s": 1.18, "quadrupole_splitting_mm_per_s": 0, "contact_hyperfine_field_T": null}}}, "ground_state": {"method": "r²SCAN", "program": "dft", "energy_above_hull_meV_per_atom": 4, "magnetic_order": "ferromagnetic"}, "notes_on_the_results": {"notes": ["At Sn the calculation gives a contact hyperfine field of +26.5 T, counted as positive along the crystal's net spin moment.", "By Löwdin's projections, Sn's valence shell holds 1.26 s and 3.15 p electrons. These counts move charge from anions to cations, so they compare only between sites with like neighbours, and to about 0.03 electron. In a few test crystals an s electron was worth about +3.6 mm/s of shift, and a p electron −0.4."]}, "run_times": {"this_property": ["r²SCAN single point with electric field gradients (4 atoms, 25×25×25 k-mesh, spin-polarised): 46 s on 16 vCPUs (AMD EPYC).", "r²SCAN single point with electric field gradients (4 atoms, 18×18×18 k-mesh, spin-polarised): 94 s on 4 vCPUs (AMD EPYC).", "r²SCAN single point (4 atoms, 16×16×16 k-mesh, spin-polarised): 66 s on 4 vCPUs (AMD EPYC).", "Together these used 23 vCPU-minutes."]}}